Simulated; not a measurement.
{"formula": "SrZr6O2F22", "space_group": "P6_3mc", "property": "point defect", "of": {"defect": "Cl on O's site", "site": ["O", "2b", "1/3", "2/3", 0.3535]}, "method": {"name": "r²SCAN supercell at one k-point, searched from several starting structures in PBEsol, relaxed in VASP, given its energies by single points in our DFT code, corrected for its size, and set against HSE06's band edges", "program": "VASP 6.6.1 for the supercells' structures, with our DFT code for their energies, our DFT code for the band edges and the permittivity, and pydefect 0.10.1 for the correction", "known_error": "Twenty donors' levels were 0.15 eV from measured ones on average, but the seven deeper than 0.1 eV were 0.4 off and the worst 1.4; formation energies were 0.5 eV off for Schottky and Frenkel pairs, nearly all in halides, and a like calculation of neutral oxygen vacancies was 0.8 eV off. All those tests but the oxygen vacancies' had VASP's energies for the supercells, and not our DFT code's. The cells weren't relaxed again in our DFT code, which would usually change the energies only slightly. A capture's relaxation and emission peak are more sensitive to that."}, "notes": ["Charges from +1 to −1 were calculated, in a supercell of 186 atoms whose images lie 13.0 Å apart. There, at one mean-value k-point, away from Γ, VASP relaxed twelve defect structures with PBEsol, and then, with r²SCAN, the best at each charge that the defect held. A relaxation stops, often at its first step in the second functional, once it is predicted to gain under 4 meV more in the first or 8 meV in the second, and that gain is counted. One that runs out of steps may have up to 50 meV left. The size correction (after Kumagai and Oba) uses a static permittivity of 11 to 32 by axis. Of two sites it is on the one that is lowest at a charge of +1, by 1.46 eV in PBEsol. Its other charges were started only there, and on another site its levels may differ.", "The remaining notes are on the crystal's structure and ground state.", "The gap of a halide in r²SCAN is typically 25 to 35% too narrow, by our tests."], "caution": "Some of these results are doubtful; see the notes after them.", "values": {"host_band_gap_eV": 6.78, "stable_charges": [1, 0, -1], "transition_levels": [{"charges": "+1/0", "above_valence_band_eV": 5.5, "below_conduction_band_eV": 1.28, "kind": "electron localised at the defect"}, {"charges": "0/-1", "above_valence_band_eV": null, "below_conduction_band_eV": null}], "formation_energy_with_fermi_level_at_valence_band_top_eV": {"+1": -4.59, "0": 0.9, "-1": 7.6}, "formation_energy_with_fermi_level_in_mid_gap_eV": -1.2, "growth_for_these_energies": {"favours_the_defect": "most", "chemical_potentials_from_elements_at_0_K_eV": {"Cl": -2.65, "O": -5.51}, "in_equilibrium_with": ["solid ZrF₄ from the Materials Project", "solid SrZrF₆ from the Materials Project", "solid ZrCl₂ from the Materials Project"]}, "unpaired_electrons": {"+1": 0, "0": 1, "-1": 0}, "capture_of_a_carrier": {"charge_before": 0, "captures": "hole", "zero_phonon_line_eV": 5.5, "relaxation_energy_eV": 1.49, "mean_phonon_energy_meV": 55, "huang_rhys_factor": 26.9, "classical_barrier_to_nonradiative_capture_eV": 2.7, "emission_peak_if_radiative_eV": 4.01, "emission_width_at_300_K_eV": 0.76}}, "structure": {"cell": {"a": 7.51, "c": 15.03}, "sites": [["Sr", "2b", "1/3", "2/3", 0.0069], ["Zr", "6c", 0.1731, 0.8269, 0.3751], ["Zr", "6c", 0.1791, 0.8209, 0.652], ["O", "2b", "1/3", "2/3", 0.3535], ["O", "2b", "1/3", "2/3", 0.6772], ["F", "2a", 0, 0, 0.3074], ["F", "6c", 0.1135, 0.8865, 0.118], ["F", "6c", 0.1244, 0.8756, 0.9275], ["F", "6c", 0.1971, 0.8029, 0.5148], ["F", "6c", 0.4918, 0.5082, 0.1143], ["F", "6c", 0.493, 0.507, 0.9114], ["F", "12d", 0.0019, 0.331, 0.7635]], "relaxed_in": "r²SCAN", "starting_structure": "a guess, made by putting other elements into another crystal's structure, and relaxing or resizing it with learned potentials"}, "ground_state": {"method": "r²SCAN", "program": "our DFT code", "energy_above_hull_meV_per_atom": 0, "magnetic_order": "none"}, "notes_on_the_results": {"notes": ["The perfect crystal gains by a distortion that a defect or a carrier set off in another calculation, so it is probably unstable at 0 K, and these numbers are for the undistorted form.", "Aligned by the mean electrostatic potential, HSE06's valence-band top lies 0.80 eV below r²SCAN's, and its conduction-band bottom 0.49 eV above r²SCAN's, whose gap is 5.48 eV with the supercell's settings. Unless it is said below, a deep level stays put while those edges move, so its depth changes by that edge's shift.", "The formation energies and levels are from single points in our DFT code with r²SCAN, at the same k-point, on the structures that VASP relaxed: the perfect cell's and the defect's at charges of +1, 0 and −1, and also as the trapped electron distorts it. The elements' energies are our DFT code's too, as the chemical potentials are. The structures, the spins, the orbitals that decide which states count and the relaxation that follows a capture are VASP's. So are r²SCAN's own gap and band edges above, and the energy by which the perfect crystal traps a carrier, which therefore compares only roughly with the energies here.", "At the level (+1/0) the electron is localised on a single Zr (one with 1 Cl and 8 F neighbours). Its energy is taken from the orbital that it fills, in the distorted cell with that orbital empty, since r²SCAN would spread it out, and moves with the conduction-band bottom from r²SCAN to HSE06. The level (0/−1) isn't settled, since if the localised electron comes out too deep, it comes out too near the conduction band. The crossing (+1/−1) doesn't depend on that, and lies 6.09 eV above the valence-band top.", "At a charge of +1, it has 3 Zr at 2.62 Å and 9 F at 2.68 to 2.73 Å, where O had 3 Zr at 2.11 Å and 9 F at 2.42 to 2.87 Å, and lies 1.0 Å off the site. At a charge of −1, it has 3 Zr at 2.61 Å and 12 F at 2.70 to 3.10 Å, where O had 3 Zr at 2.11 Å and 9 F at 2.42 to 2.87 Å, and lies 1.3 Å off the site. At a charge of 0 the defect has the localised electron. 86% of its orbital is on one Zr. The Zr's 8 bonds to F, of 2.09 to 2.22 Å, change by between −0.01 and +0.59 Å, and its bond to Cl, of 2.62 Å, shortens by 0.08 Å. The Zr moves 0.26 Å relative to those neighbours.", "At a charge of 0 the defect can capture a hole from the valence-band top, which frees 5.50 eV. The atoms then move, by 3.8 amu^½ Å in mass-weighted distance, and give 1.49 eV to phonons, so the emission peaks at 4.01 eV. Of that relaxation, 0.44 eV is the correction for the cell's size, mostly for the ions' polarisation beyond it. The motion and its forces are only those within the cell. By the forces that set off that motion, the phonons' mean energy is 55 meV, and so the Huang–Rhys factor is 27. That makes the band 0.68 eV wide at half its height in the cold, and 0.76 eV at 300 K. The two states' parabolas cross 2.7 eV up, which is the classical barrier to capture without light. Any error in HSE06's gap passes into these energies. Stiff modes rule the phonons' mean energy, so the Huang–Rhys factor is a lower bound. The hole is taken from its band's edge, though by this method it first traps itself in this crystal, by 1.86 eV, which would lower the zero-phonon line by as much. In our tests in GaN, this method's emission peaks were 0.15 to 0.9 eV too low.", "By this method an electron also traps itself in the perfect crystal, by 1.08 eV, so no more than the rest of its depth binds it to the defect.", "These numbers aren't settled, and are only for information. Counted from the valence-band top, the runs put the level (0/−1) at 6.69 eV.", "Cl₂, F₂ and O₂ are taken as no richer than at 1000 K and 1 bar, and all else is at 0 K. With the Fermi level less than 4.59 eV above the valence-band top its energy is below zero, so it would form until it had pushed the Fermi level back. The supercell's shape and volume were held, and the strain around this Cl reaches its images, so the formation energies may be too high or too low.", "The charge 0 may not be stable, since its electron moves with a band edge that may lie far beyond HSE06's. Only the nearest neighbours are listed, so longer bonds may be left out. HSE06 often makes so wide a gap too narrow, by a few tenths of an eV or, in the widest, by over 2 eV, so levels may lie further from one edge or both than is given, and one just inside the true gap may be missed. The edges' error also passes into the formation energies of charged states, and of those with a shallow or localised carrier."]}, "run_times": {"this_property": ["Our DFT code, r²SCAN single point (62 atoms, 18 k-points): 38 s on 4 vCPUs (AMD EPYC).", "Our DFT code, HSE06 single point with band energies (62 atoms, 18 k-points, bands at 1 k-point): 3.6 min on 32 vCPUs (AMD EPYC).", "Our DFT code, r²SCAN single point with band energies (62 atoms, 32 k-points, bands at 4 k-points): 21 s on 16 vCPUs (AMD EPYC).", "Our DFT code, r²SCAN DFPT Γ-point phonons, permittivity and Born charges with their ground state (62 atoms, 18 k-points, further k-points of its own for the field's response): 4.3 min on 16 vCPUs (AMD EPYC).", "pydefect, finite-size charge corrections, 15 runs: 2 to 7 s each on 4 vCPUs, summing to 48 s.", "Our DFT code, r²SCAN single point, 5 runs (186 atoms, 1 k-point): from 1.9 min (charged cell) to 8.2 min (spin-polarised) on 4 vCPUs (Intel Xeon), summing to 24 min.", "Our DFT code, r²SCAN single point with band energies (62 atoms, 32 k-points, bands at 13 k-points): 3.0 min on 4 vCPUs (Intel Xeon).", "Its runs, timed or not, include those on the perfect crystal, and any on an element, but not those behind its hull of competing phases."]}}